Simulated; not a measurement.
{"formula": "K5SrNbP4", "space_group": "Cc", "property": "spin–orbit splittings at the band edges", "method": {"name": "r²SCAN with spin–orbit coupling", "program": "dft", "known_error": "In our tests on 11 semiconductors with no atom heavier than tellurium, r²SCAN's split-off energies were typically 5% under the measured ones (in Carrier and Wei, arXiv:cond-mat/0403409), while its gaps are usually too narrow, and its spin splittings have had only one test against measurement (Sakano et al., arXiv:1205.3005)."}, "notes": ["The bands, and so the gap, were made self-consistent with spin–orbit coupling, with no atom moved.", "Coordinates of k are in the reciprocal axes of the conventional cell.", "The remaining notes are on the crystal's structure and ground state.", "The gap in r²SCAN+rVV10 is typically 20 to 30% too narrow, by our tests."], "values": {"r²SCAN_gap_without_the_coupling_eV": 1.59, "r²SCAN_gap_with_the_coupling_eV": 1.59, "valence_top_at": "near k = (0.17, 0, −0.5)", "conduction_bottom_at": "near k = (0.17, 1, 0)", "valence_spin_splitting_meV": 4, "conduction_spin_splitting_meV": 5, "conduction_spin_splitting_coefficient_α_eV_Å": "under 0.05"}, "structure": {"cell": {"a": 10.024, "b": 17.544, "c": 7.701, "beta": 92.95}, "sites": [["K", "4a", 0, 0.0293, 0], ["K", "4a", 0.0071, 0.3617, 0.3181], ["K", "4a", 0.2286, 0.4294, 0.7771], ["K", "4a", 0.2914, 0.0687, 0.3407], ["K", "4a", 0.2961, 0.2651, 0.4975], ["Sr", "4a", 0.2036, 0.2354, 0.0051], ["Nb", "4a", 0.004, 0.1689, 0.6059], ["P", "4a", 0.0158, 0.1731, 0.2949], ["P", "4a", 0.198, 0.106, 0.7321], ["P", "4a", 0.2998, 0.3933, 0.1792], ["P", "4a", 0.4985, 0.2016, 0.2129]], "relaxed_in": "r²SCAN+rVV10", "starting_structure": "a guess, made by putting other elements into another crystal's structure, and relaxing or resizing it with learned potentials"}, "ground_state": {"method": "r²SCAN+rVV10", "program": "dft", "energy_above_hull_meV_per_atom": 0, "magnetic_order": "none"}, "notes_on_the_results": {"notes": ["Without the coupling, neither edge is a threefold level that lies clear of the other bands, so no split-off energy is given.", "Spins at the valence edge: the band's two branches lie 3.8 meV apart. The edge lies 0.105 Å⁻¹ from the zone-boundary point k = (0, 0, 0.5), where time reversal makes them meet, and 11 meV higher than the band there. That is more than the splitting, so the edge has been moved by something else, and no linear coefficient describes it.", "Spins at the conduction edge: the band's two branches lie 4.8 meV apart. The edge lies 0.105 Å⁻¹ from the zone-boundary point k = (0, 1, 0), where time reversal makes them meet, and 1.7 meV lower than the band there. Near that point they have no splitting that is linear in k, or one with a coefficient under 0.05 eV Å. The fit gives about 0.031, which is too small to be resolved here."]}, "run_times": {"this_property": ["r²SCAN single point (22 atoms, 16 k-points): 9 s on 4 vCPUs (AMD EPYC).", "r²SCAN single point (22 atoms, 72 k-points): 23 s on 16 vCPUs (Intel Xeon).", "r²SCAN single point with band energies, 3 runs (22 atoms, 16 k-points): from 12 s (bands at 34 k-points) to 26 s (bands at 46 k-points) on 16 vCPUs, summing to 50 s.", "r²SCAN+SOC single point with band energies (22 atoms, 16 k-points, with a search for the band edges over many further k-points): 80 s on 16 vCPUs (AMD EPYC).", "Together these used 41 vCPU-minutes."]}}